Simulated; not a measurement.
{"formula": "BaSr2Ge3S9", "space_group": "P-1", "property": "electric field gradients and quadrupole couplings", "method": {"name": "r²SCAN+rVV10", "program": "dft", "known_error": "In our tests on 74 crystals, 83 quadrupole couplings of various elements lay typically 10% from the measured ones, and within 25% four times in five, though small ones can be far off."}, "notes": ["The gradients are for atoms at rest. Vzz is the tensor's principal value of largest size. A coupling is the size of eQVzz/h, for the isotope's tabulated quadrupole moment Q (Stone, IAEA, INDC(NDS)-0833, 2021). A site's number counts its element's sites in the structure's order.", "The remaining notes are on the crystal's structure and ground state.", "The gap in r²SCAN+rVV10 is typically 20 to 30% too narrow, by our tests."], "caution": "Some of these results are doubtful; see the notes after them.", "values": {"sites": {"Ba": {"Vzz_1e21_V_per_m2": 8.49, "asymmetry": 0.81, "isotope": "137Ba", "quadrupole_coupling_size_MHz": 48.4, "highest_NQR_line_MHz": 26.8}, "Sr1": {"Vzz_1e21_V_per_m2": -5.48, "asymmetry": 0.67, "isotope": "87Sr", "quadrupole_coupling_size_MHz": 40.4, "highest_NQR_line_MHz": 6.48}, "Sr2": {"Vzz_1e21_V_per_m2": 6.37, "asymmetry": 0.11, "isotope": "87Sr", "quadrupole_coupling_size_MHz": 47.0, "highest_NQR_line_MHz": 7.82}, "Ge1": {"Vzz_1e21_V_per_m2": -7.6, "asymmetry": 0.73, "isotope": "73Ge", "quadrupole_coupling_size_MHz": 36.0, "highest_NQR_line_MHz": 5.73}, "Ge2": {"Vzz_1e21_V_per_m2": 7.2, "asymmetry": 0.83, "isotope": "73Ge", "quadrupole_coupling_size_MHz": 34.1, "highest_NQR_line_MHz": 5.36}, "Ge3": {"Vzz_1e21_V_per_m2": 6.17, "asymmetry": 0.81, "isotope": "73Ge", "quadrupole_coupling_size_MHz": 29.2, "highest_NQR_line_MHz": 4.6}, "S1": {"Vzz_1e21_V_per_m2": 15.2, "asymmetry": 0.14, "Vzz_axis": "towards a neighbouring Ge", "isotope": "33S", "quadrupole_coupling_size_MHz": 25.4, "highest_NQR_line_MHz": 12.8}, "S2": {"Vzz_1e21_V_per_m2": -15.6, "asymmetry": 0.59, "Vzz_axis": "at 89° to its shortest bond (to Ge)", "isotope": "33S", "quadrupole_coupling_size_MHz": 26.2, "highest_NQR_line_MHz": 13.8}, "S3": {"Vzz_1e21_V_per_m2": 15.9, "asymmetry": 0.1, "Vzz_axis": "towards a neighbouring Ge", "isotope": "33S", "quadrupole_coupling_size_MHz": 26.6, "highest_NQR_line_MHz": 13.3}, "S4": {"Vzz_1e21_V_per_m2": 15.3, "asymmetry": 0.16, "Vzz_axis": "towards a neighbouring Ge", "isotope": "33S", "quadrupole_coupling_size_MHz": 25.7, "highest_NQR_line_MHz": 12.9}, "S5": {"Vzz_1e21_V_per_m2": 16.4, "asymmetry": 0.06, "Vzz_axis": "towards a neighbouring Ge", "isotope": "33S", "quadrupole_coupling_size_MHz": 27.5, "highest_NQR_line_MHz": 13.8}, "S6": {"Vzz_1e21_V_per_m2": 16.3, "asymmetry": 0.05, "Vzz_axis": "towards a neighbouring Ge", "isotope": "33S", "quadrupole_coupling_size_MHz": 27.3, "highest_NQR_line_MHz": 13.7}, "S7": {"Vzz_1e21_V_per_m2": 16.6, "asymmetry": 0.05, "Vzz_axis": "towards a neighbouring Ge", "isotope": "33S", "quadrupole_coupling_size_MHz": 27.9, "highest_NQR_line_MHz": 14.0}, "S8": {"Vzz_1e21_V_per_m2": -15.7, "asymmetry": 0.53, "Vzz_axis": "at 87° to its shortest bond (to Ge)", "isotope": "33S", "quadrupole_coupling_size_MHz": 26.3, "highest_NQR_line_MHz": 13.8}, "S9": {"Vzz_1e21_V_per_m2": -15.5, "asymmetry": 0.54, "Vzz_axis": "at 88° to its shortest bond (to Ge)", "isotope": "33S", "quadrupole_coupling_size_MHz": 26.0, "highest_NQR_line_MHz": 13.6}}}, "structure": {"cell": {"a": 8.425, "b": 8.426, "c": 11.909, "alpha": 91, "beta": 109.08, "gamma": 103.39}, "sites": [["Ba", "2i", 0.1503, 0.0808, 0.3532], ["Sr", "2i", 0.2269, 0.5753, 0.6932], ["Sr", "2i", 0.2451, 0.2477, 1.001], ["Ge", "2i", 0.2528, 0.7697, 0.0379], ["Ge", "2i", 0.2954, 0.5602, 0.3154], ["Ge", "2i", 0.3603, 0.0896, 0.6967], ["S", "2i", 0.0657, 0.8734, 0.9091], ["S", "2i", 0.1083, 0.6463, 0.1562], ["S", "2i", 0.1492, 0.456, 0.4277], ["S", "2i", 0.1852, 0.8766, 0.5787], ["S", "2i", 0.2001, 0.2311, 0.7416], ["S", "2i", 0.3677, 0.6089, 0.9654], ["S", "2i", 0.4002, 0.371, 0.2615], ["S", "2i", 0.4539, 0.995, 0.1462], ["S", "2i", 0.4818, 0.7965, 0.4151]], "relaxed_in": "r²SCAN+rVV10", "starting_structure": "a guess, made by putting other elements into another crystal's structure, and relaxing or resizing it with learned potentials"}, "ground_state": {"method": "r²SCAN+rVV10", "program": "dft", "energy_above_hull_meV_per_atom": 0, "magnetic_order": "none"}, "notes_on_the_results": {"notes": ["By Löwdin's projections, S5's p orbital along the axis of Vzz holds 1.28 electrons, and the two across it 1.71 each on average; S6's p orbital along the axis of Vzz holds 1.26 electrons, and the two across it 1.71 each on average; S7's p orbital along the axis of Vzz holds 1.28 electrons, and the two across it 1.72 each on average. These counts move charge from anions to cations, so they compare only between sites with like neighbours, and to about 0.03 electron. In our tests such counts followed large changes of a gradient, but not always those of about 10%.", "Where the asymmetry is near 1, Vzz's sign and axis say little."]}, "run_times": {"this_property": ["r²SCAN+rVV10 single point with electric field gradients (30 atoms, 60 k-points): 33 s on 16 vCPUs (AMD EPYC).", "r²SCAN+rVV10 single point (30 atoms, 60 k-points): 52 s on 16 vCPUs (AMD EPYC).", "Together these used 23 vCPU-minutes."]}}